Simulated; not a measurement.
{"formula": "SrMoF5", "space_group": "C2/c", "property": "Bader charges", "method": {"name": "r²SCAN+U (U = 2.7 eV on Mo), with Bader's analysis of the density", "program": "our DFT code", "known_error": "In our tests on over 100 crystals, our DFT code's and VASP's mean charges of an element differed by 0.01 e in the median, and by about 0.3 e at most, in perchlorates, where our DFT code's match a calculation with all the electrons."}, "notes": ["A Bader charge is not an oxidation state: in a salt it's usually smaller, and in an alloy it also counts how the atoms share the space.", "Our own script averages the atoms' charges, and gives any maximum of the density on a bond between two like atoms of a non-metal or metalloid to those atoms.", "The remaining notes are on the crystal's structure and ground state.", "The gap in r²SCAN+U may be too narrow, but a U on Mo or W can also open a gap in a crystal that is really a metal.", "r²SCAN+U can choose the wrong magnetic order, or give one to a crystal that really has none."], "caution": "The crystal's structure or ground state is in some doubt; see the notes after the results.", "values": {"mean_charges_e": {"Sr": 1.75, "Mo": 2.19, "F": -0.79}, "mean_basin_volumes_Å3": {"Sr": 17.1, "Mo": 13.3, "F": 17.2}}, "structure": {"cell": {"a": 9.641, "b": 6.959, "c": 8.064, "beta": 114.65}, "sites": [["Sr", "4e", 0, 0.4585, 0.25], ["Mo", "4a", 0, 0, 0], ["F", "4e", 0, 0.0852, 0.25], ["F", "8f", 0.0093, 0.2951, 0.9726], ["F", "8f", 0.231, 0.0209, 0.6187]], "relaxed_in": "r²SCAN+U (U = 2.7 eV on Mo)", "starting_structure": "a guess, made by putting other elements into a known structure and scaling its cell"}, "ground_state": {"method": "r²SCAN+U", "program": "our DFT code", "energy_above_hull_meV_per_atom": 25, "magnetic_order": "antiferromagnetic"}, "notes_on_the_results": {"notes": ["The basins leave out 5% of the cell, where the density is under 0.001 electrons per bohr³.", "The remaining notes are on the crystal's structure and ground state.", "In rougher runs, whose k-points may differ, another magnetic order has nearly the lowest one's energy, and a gap in r²SCAN+U that is about 0.5 eV narrower."]}, "run_times": {"this_property": ["Our DFT code, r²SCAN+U single point with Bader charges (14 atoms, 180 k-points, spin-polarised): 34 s on 16 vCPUs (AMD EPYC)."]}}